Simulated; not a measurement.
{"formula": "La4RuGe", "space_group": "C2/c", "property": "magnetic ground state among collinear orders", "method": {"name": "r²SCAN", "program": "dft", "known_error": "On metals with no moment on V to Ni or in an f shell in our tests, it told rightly whether a magnet has a net moment or is an antiferromagnet in 4 of 7, gave moments to 7 of 18 that have no magnetic order, and made weak magnets' moments several times too large. Its competing phases and elements may have used any of our builds. Put on one zero, their energies agreed within 0.13 meV per atom in nine of ten, but about one magnetic run in fifty ended in another state."}, "notes": ["The moments are spins alone, and a site's is that within a sphere whose radius is about 0.4 of its atom's shortest bond.", "A label such as La1 counts that element's sites, in the structure's order."], "caution": "Some of these results are doubtful; see the notes after them.", "values": {"magnetic_order": "ferromagnetic", "kind_of_order_is_decided_in_this_method": false, "net_moment_μB_per_formula_unit": 0.49, "magnetisation_T": 0.032, "site_moments_μB": {"La1": 0.08, "Ru": 0.04}, "spin_polarisation_at_fermi_level_percent": -11, "list_of_orders": [{"order": "parallel spins", "energy_meV_per_magnetic_atom": 0}, {"order": "no moments", "energy_meV_per_magnetic_atom": 12.0}]}, "structure": {"cell": {"a": 9.106, "b": 14.188, "c": 6.461, "beta": 121.23}, "sites": [["La", "8f", 0.1205, 0.1856, 0.0816], ["La", "8f", 0.2203, 0.4371, 0.3189], ["Ru", "4e", 0, 0.0063, 0.25], ["Ge", "4e", 0, 0.6247, 0.25]], "relaxed_in": "r²SCAN", "starting_structure": "a calculated one from the Alexandria database"}, "ground_state": {"method": "r²SCAN", "program": "dft", "energy_above_hull_meV_per_atom": 73}, "notes_on_the_results": {"notes": ["By their coarse meshes of k-points, the list's energies can be several meV off.", "The polarisation is averaged over about 0.1 eV, and is negative since it favours the minority spin.", "The magnetic order is undecided, since a rougher run with opposed spins, which are slight within the atomic spheres, ended near or below parallel spins and wasn't followed up. The values are for the lowest of the other states. DFT often gives a metal weak moments that the real one lacks, so this one's may not be real.", "No state is clearly lower than this one, of those found from seven collinear starts. The list's distances and energies, per magnetic atom, are from rougher runs with fewer k-points, on the structure relaxed from parallel spins. With the two compared states relaxed and with the full k-points, the best other state lies 7.5 meV per magnetic atom higher. One rougher run, whose opposed spins are slight within the atomic spheres, ended 2.4 meV per magnetic atom above parallel spins, and isn't counted among the other states. So parallel spins may lead by less or not at all. The atoms that count as magnetic here are half of the La."]}}